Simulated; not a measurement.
{"material": "amorphous In₃₄Sn₂₉Zn₂₉Zr₈ oxide", "family": "amorphous oxide semiconductors", "design": {"base": "In", "second": "Zn", "second_percent": 29, "third": "Sn", "third_percent": 29, "fourth": "Zr", "fourth_percent": 8}, "nominal_atomic_percent": {"In": 13.39, "O": 60.63, "Sn": 11.42, "Zn": 11.42, "Zr": 3.15}, "method": "The learned potential PET-MAD-S 1.6 cooled 6 melts of about 104 atoms (starting temperature 3100 to 3900 K) at 69 to 86 K/ps, with its pressure corrected to DFT's, to 45% of their starting temperature, and then to 300 K in a few ps. r²SCAN+rVV10 then relaxed each glass's atoms and volume at 0 K. Springs kept the hot anions from pairing. So fast a quench leaves more disorder than a real glass has, and the composition may really crystallise or unmix. VASP then calculated the cells in r²SCAN+rVV10 at one k-point, without spin. A cell counts as relaxed if no force is over 0.15 eV/Å. A learned potential proposes how the ions follow a strain or a field, and directions in which it slides are pinned. That can leave one cell's modulus a fifth too high. The moduli are Voigt's averages, an upper bound. Neighbours are counted within 1.32 times the cation's usual distance to its three nearest anions, and their means are over the cations. The mean bond length averages each kind of bond's median. The formation energy is from the elements' crystals and molecules, whose runs had their own cutoff and k-meshes, with no correction. The electrons' responses are plain r²SCAN's. ε∞ is from our DFT code, by perturbation theory on a 3×3×3 mesh, with the cells as VASP had relaxed them. The ions' part of κ is VASP's, with Born charges from a finite field at one k-point. The spectrum is VASP's, of independent electrons on a 3×3×3 mesh, with the empty bands raised by HSE06's shift. Tauc's line is fitted where α is 30,000 to 200,000 per cm, and no gap is given where it ends well below the cells' lowest transitions. The index is at 633 nm, from our DFT code's ε∞, with that spectrum's dispersion.", "check_against_measurements": {"summary": "Against measurements on dense films and bulk glasses of oxides and oxynitrides, this method's mean error, and its root-mean-square error in a change, were: density 1% low and 5% (45 cases); Young's modulus 18% low and 21% (29 cases); index 1% high and 3% (34 cases); dielectric constant κ 3% low and 37% (76 cases); Tauc gap 13% low and 23% (31 cases, and 1 with no value). Over amorphous materials of all sorts, they were 1% high and 2% for 50 bond lengths, and 1% high and 13% for 53 coordination numbers. No formation energy or thermal conductivity was compared. Those cases had ε∞ from VASP's finite field at one k-point, so the index and κ with our DFT code's ε∞ haven't been compared with measurements.", "properties": {"density": {"bar": "met", "least_change_taken_as_resolved": "12%"}, "Young's modulus": {"bar": "missed, with an error in a change of 21% (23% among films), against a bar of 11% and 64% for predicting no change", "least_change_taken_as_resolved": "26%"}, "refractive index": {"bar": "missed, with an error in a change of 4.1% among films, against a bar of 3.5% and 19% for predicting no change", "least_change_taken_as_resolved": "7%"}, "dielectric constant κ": {"bar": "missed, with an error in a change of 37% (45% among films), against a bar of 15% and 90% for predicting no change", "least_change_taken_as_resolved": "57%"}, "mean bond length": {"bar": "missed, with an error in a change of 2.7% among films, against a bar of 2% and 22% for predicting no change", "least_change_taken_as_resolved": "4%"}, "mean coordination number": {"bar": "missed, with an error in a change of 13% (15% among films), against a bar of 10% and 69% for predicting no change", "least_change_taken_as_resolved": "17%"}}}, "density_g_per_cm3": {"mean": 6.492, "standard_error": 0.028, "cells": 6}, "youngs_modulus_gpa": {"mean": 115.696, "standard_error": 4.331, "cells": 6}, "refractive_index": {"mean": 2.154, "standard_error": 0.004, "cells": 4}, "static_dielectric_constant": {"mean": 17.769, "standard_error": 0.643, "cells": 4}, "mean_coordination": {"mean": 5.49, "standard_error": 0.039, "cells": 6}, "mean_bond_length_angstrom": {"mean": 2.1, "standard_error": 0.004, "cells": 6}, "formation_energy_ev_per_atom": {"mean": -1.895, "standard_error": 0.016, "cells": 6}, "reuss_lower_bound_on_youngs_modulus_gpa": 104.797, "neighbours": {"In": {"O": {"number": 5.714, "median_distance_angstrom": 2.169}}, "O": {"In": {"number": 1.273, "median_distance_angstrom": 2.169}, "Sn": {"number": 1.093, "median_distance_angstrom": 2.066}, "Zn": {"number": 0.878, "median_distance_angstrom": 2.026}, "Zr": {"number": 0.324, "median_distance_angstrom": 2.136}}, "Sn": {"O": {"number": 5.803, "median_distance_angstrom": 2.066}}, "Zn": {"O": {"number": 4.662, "median_distance_angstrom": 2.026}}, "Zr": {"O": {"number": 6.421, "median_distance_angstrom": 2.136}}}, "notes_on_the_results": {"remarks": ["HSE06's highest filled and lowest empty levels at Γ, which may be a defect's, lie 2.50, 2.36, 2.58, 2.11 eV apart in the cells. It puts the six levels on each side of the gap 1.15 eV further apart, on average, than r²SCAN does.", "No Tauc gap is given, since the fitted line ends below the cells' lowest transitions.", "The cells' own indices are 2.155, 2.161, 2.144, 2.155, and those cells' mean density is 6.486 g/cm³."]}, "run_times": ["r²SCAN response to a field in our DFT code, 4 runs (102 to 104 atoms): 31 to 39 s each on one H100."]}